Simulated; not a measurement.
{"formula": "Zn3P2S8", "space_group": "P-4n2", "property": "Raman spectrum", "method": {"name": "harmonic modes at Γ, from force constants, Born charges and Raman tensors by perturbation theory in r²SCAN, with Placzek's formula for a powder's areas at 532 nm and 300 K, off resonance", "program": "The DFT code, with our own scripts for the modes, their symmetries and their areas", "known_error": "In our tests on 40 insulators, half of 110 measured Raman lines were met within 1.4%, and nine in ten within 7%; the line of largest area was the one that is measured strongest in 8 of 10 crystals (whose spectra we took from memory), and no efficiency was set against a measured one."}, "notes": ["Strongest means of largest area. Widths aren't calculated, and a narrow line may stand taller.", "Only a few kinds of bond are examined in naming a mode's motion, so it may also stretch others.", "The remaining notes are on the crystal's structure and ground state.", "The gap in r²SCAN is typically 20 to 30% too narrow, by our tests."], "caution": "Some of these results are doubtful; see the notes after them.", "structure": {"cell": {"a": 7.833, "c": 9.096}, "sites": [["Zn", "2a", 0, 0, 0], ["Zn", "4h", 0, 0.5, 0.0154], ["P", "4f", 0.2423, 0.2577, 0.25], ["S", "8i", 0.0235, 0.7485, 0.8622], ["S", "8i", 0.0312, 0.237, 0.3749]], "relaxed_in": "r²SCAN", "starting_structure": "a measured one from the Crystallography Open Database"}, "values": {"lines_allowed_by_symmetry": 46, "strongest_line_cm-1": 413, "strongest_line_percent_of_area": 28, "strongest_line_efficiency_1e-9_per_cm_per_sr": 560, "total_efficiency_1e-9_per_cm_per_sr": 2000, "lines": [{"frequency_cm-1": 70, "symmetry": "E", "area_percent_of_strongest": 2, "kinetic_energy_and_motion": "Zn 70%, S 30%"}, {"frequency_cm-1": 72, "symmetry": "A1", "area_percent_of_strongest": 2, "kinetic_energy_and_motion": "Zn 67%, S 29%"}, {"frequency_cm-1": 77, "symmetry": "B2", "area_percent_of_strongest": 1, "kinetic_energy_and_motion": "Zn 57%, S 38%"}, {"frequency_cm-1": 87, "symmetry": "E", "area_percent_of_strongest": 2, "kinetic_energy_and_motion": "S 64%, Zn 32%"}, {"frequency_cm-1": 90, "symmetry": "B2", "area_percent_of_strongest": 9, "kinetic_energy_and_motion": "S 59%, Zn 40%"}, {"frequency_cm-1": 93, "symmetry": "E", "area_percent_of_strongest": 11, "kinetic_energy_and_motion": "Zn 60%, S 35%"}, {"frequency_cm-1": 97, "symmetry": "E", "area_percent_of_strongest": 15, "kinetic_energy_and_motion": "S 53%, Zn 44%"}, {"frequency_cm-1": 98, "symmetry": "B1", "area_percent_of_strongest": 4, "kinetic_energy_and_motion": "S 71%, Zn 21%"}, {"frequency_cm-1": 102, "symmetry": "E", "area_percent_of_strongest": 1, "kinetic_energy_and_motion": "Zn 66%, S 31%"}, {"frequency_cm-1": 103, "symmetry": "E", "area_percent_of_strongest": 12, "kinetic_energy_and_motion": "S 67%, Zn 29%"}, {"frequency_cm-1": 104, "symmetry": "B1", "area_percent_of_strongest": "<1", "kinetic_energy_and_motion": "Zn 80%, S 16%"}, {"frequency_cm-1": 118, "symmetry": "A1", "area_percent_of_strongest": 19, "kinetic_energy_and_motion": "S 88%; shifts PS₄ groups"}, {"frequency_cm-1": 122, "symmetry": "B2", "area_percent_of_strongest": "<1", "kinetic_energy_and_motion": "S 71%, P 21%; shifts PS₄ groups"}, {"frequency_cm-1": 130, "symmetry": "E", "area_percent_of_strongest": "<1", "kinetic_energy_and_motion": "S 44%, Zn 34%, P 22%"}, {"frequency_cm-1": 132, "symmetry": "B1", "area_percent_of_strongest": "<1", "kinetic_energy_and_motion": "Zn 70%, S 29%"}, {"frequency_cm-1": 141, "symmetry": "E", "area_percent_of_strongest": "<1", "kinetic_energy_and_motion": "Zn 62%, S 36%"}, {"frequency_cm-1": 199, "symmetry": "E", "area_percent_of_strongest": 16, "kinetic_energy_and_motion": "S 69%, Zn 18%; bends PS₄ groups"}, {"frequency_cm-1": 199, "symmetry": "A1", "area_percent_of_strongest": 19, "kinetic_energy_and_motion": "S 84%; bends PS₄ groups"}, {"frequency_cm-1": 207, "symmetry": "B1", "area_percent_of_strongest": 2, "kinetic_energy_and_motion": "S 75%, P 19%; bends PS₄ groups"}, {"frequency_cm-1": 221, "symmetry": "B2", "area_percent_of_strongest": "<1", "kinetic_energy_and_motion": "S 59%, Zn 38%; stretches Zn–S"}, {"frequency_cm-1": 224, "symmetry": "A1", "area_percent_of_strongest": 1, "kinetic_energy_and_motion": "S 72%, Zn 24%; stretches Zn–S"}, {"frequency_cm-1": 232, "symmetry": "B1", "area_percent_of_strongest": "<1", "kinetic_energy_and_motion": "S 88%; stretches Zn–S"}, {"frequency_cm-1": 237, "symmetry": "E", "area_percent_of_strongest": 9, "kinetic_energy_and_motion": "S 70%, Zn 25%; stretches Zn–S"}, {"frequency_cm-1": 240, "symmetry": "E", "area_percent_of_strongest": 1, "kinetic_energy_and_motion": "S 58%, Zn 34%; stretches Zn–S"}, {"frequency_cm-1": 263, "symmetry": "B2", "area_percent_of_strongest": 16, "kinetic_energy_and_motion": "S 73%, P 21%; bends PS₄ groups"}, {"frequency_cm-1": 263, "symmetry": "E", "area_percent_of_strongest": "<1", "kinetic_energy_and_motion": "S 74%, P 24%; bends PS₄ groups"}, {"frequency_cm-1": 276, "symmetry": "B2", "area_percent_of_strongest": 2, "kinetic_energy_and_motion": "S 83%; turns PS₄ groups"}, {"frequency_cm-1": 281, "symmetry": "E", "area_percent_of_strongest": "<1", "kinetic_energy_and_motion": "S 75%, Zn 25%; turns PS₄ groups"}, {"frequency_cm-1": 309, "symmetry": "A1", "area_percent_of_strongest": 56, "kinetic_energy_and_motion": "S 96%; bends PS₄ groups"}, {"frequency_cm-1": 316, "symmetry": "B1", "area_percent_of_strongest": 9, "kinetic_energy_and_motion": "S 91%; bends PS₄ groups"}, {"frequency_cm-1": 324, "symmetry": "E", "area_percent_of_strongest": 6, "kinetic_energy_and_motion": "S 72%, Zn 24%; bends PS₄ groups"}, {"frequency_cm-1": 336, "symmetry": "E", "area_percent_of_strongest": 4, "kinetic_energy_and_motion": "S 83%; bends PS₄ groups"}, {"frequency_cm-1": 342, "symmetry": "A1", "area_percent_of_strongest": 5, "kinetic_energy_and_motion": "S 97%; bends PS₄ groups"}, {"frequency_cm-1": 342, "symmetry": "B2", "area_percent_of_strongest": "<1", "kinetic_energy_and_motion": "S 96%; bends PS₄ groups"}, {"frequency_cm-1": 348, "symmetry": "B1", "area_percent_of_strongest": 11, "kinetic_energy_and_motion": "S 93%; bends PS₄ groups"}, {"frequency_cm-1": 349, "symmetry": "E", "area_percent_of_strongest": 10, "kinetic_energy_and_motion": "S 80%, Zn 18%; bends PS₄ groups"}, {"frequency_cm-1": 410, "symmetry": "B1", "area_percent_of_strongest": "<1", "kinetic_energy_and_motion": "S 96%; stretches P–S symmetrically"}, {"frequency_cm-1": 413, "symmetry": "A1", "area_percent_of_strongest": 100, "kinetic_energy_and_motion": "S 98%; stretches P–S symmetrically"}, {"frequency_cm-1": 414, "symmetry": "E", "area_percent_of_strongest": 5, "kinetic_energy_and_motion": "S 96%; stretches P–S symmetrically"}, {"frequency_cm-1": 467, "symmetry": "B2", "area_percent_of_strongest": "<1", "kinetic_energy_and_motion": "P 63%, S 37%; stretches P–S antisymmetrically"}, {"frequency_cm-1": 477, "symmetry": "E", "area_percent_of_strongest": "<1", "kinetic_energy_and_motion": "P 61%, S 38%; stretches P–S antisymmetrically"}, {"frequency_cm-1": 539, "symmetry": "E", "area_percent_of_strongest": 1, "kinetic_energy_and_motion": "P 60%, S 40%; stretches P–S antisymmetrically"}, {"frequency_cm-1": 547, "symmetry": "A1", "area_percent_of_strongest": 4, "kinetic_energy_and_motion": "P 63%, S 36%; stretches P–S antisymmetrically"}, {"frequency_cm-1": 554, "symmetry": "B1", "area_percent_of_strongest": 1, "kinetic_energy_and_motion": "P 58%, S 42%; stretches P–S antisymmetrically"}, {"frequency_cm-1": 608, "symmetry": "E", "area_percent_of_strongest": "<1", "kinetic_energy_and_motion": "P 63%, S 36%; stretches P–S antisymmetrically"}, {"frequency_cm-1": 621, "symmetry": "B2", "area_percent_of_strongest": "<1", "kinetic_energy_and_motion": "P 65%, S 35%; stretches P–S antisymmetrically"}], "optical_modes_by_where_symmetry_allows_them": {"Raman": "8A1 + 9B1", "Raman and infrared": "9B2 + 20E", "neither Raman nor infrared": "9A2"}, "mean_electronic_permittivity": 5.21}, "ground_state": {"method": "r²SCAN", "program": "dft", "energy_above_hull_meV_per_atom": 0, "magnetic_order": "none"}, "notes_on_the_results": {"notes": ["In the vibration at 413 cm⁻¹, with the largest move of an atom taken as 0.1 Å, the first-order changes of length include +0.08 to +0.12 Å for P–S (2.01 to 2.10 Å long, and changing most at 2.10) and −0.04 to −0.03 Å for Zn–S (2.30 to 2.40 Å long).", "For the three strongest lines, the sites with at least 15% of the kinetic energy are: S1 (52%) and S2 (45%) in the A1 line at 413 cm⁻¹; S2 (89%) in the A1 line at 309 cm⁻¹; S2 (66%) and S1 (22%) in the A1 line at 118 cm⁻¹. An element's sites are numbered in the structure's order.", "With a least direct gap of only 2.72 eV in r²SCAN, the Raman strengths are rough, and in our test a gap of 1.2 eV gave ZnO the wrong strongest line. They grow fast as a gap narrows, so any error in the gap shows in them, and a laser of 2.33 eV that is near the real gap, or above it, gives other strengths, by resonance.", "Polar modes are given at their transverse frequencies, with only the Raman area that is scattered within about 15 cm⁻¹ of those. Their longitudinal and oblique waves scatter at other frequencies, up to 629 cm⁻¹, and are left out of the lines, the total and the shares.", "A separate calculation of its harmonic spectrum, by frozen waves, found no imaginary mode at its own wavevectors."]}, "run_times": {"this_property": ["r²SCAN DFPT Γ-point phonons, permittivity and Born charges with their ground state (26 atoms, 36 k-points, further k-points of its own for the field's response): 1.7 min on 16 vCPUs (AMD EPYC).", "r²SCAN DFPT Raman tensors and χ⁽²⁾ with their ground state (26 atoms, 3×3×3 k-mesh, further k-points of its own for the field's response): 2.9 min on 16 vCPUs (AMD EPYC).", "Together these used 75 vCPU-minutes."]}}